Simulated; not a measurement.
{"formula": "K4Al3Si3O12Cl", "space_group": "P-43n", "property": "band gap under pressure", "method": {"name": "r²SCAN, from cells of slightly less and more volume with the shape and atoms relaxed, at 0 K", "program": "dft", "known_error": "In our tests of r²SCAN on nine mostly stiff crystals without moments, the gap's dE/d ln V was on average 1.0 eV from the measured one and its dE/dP 7 meV per GPa, though a soft crystal's error per GPa can be many times that."}, "notes": ["The remaining notes are on the crystal's structure and ground state.", "The gap in r²SCAN is typically 20 to 30% too narrow, by our tests."], "values": {"gap_slope_with_pressure_meV_per_GPa": 44.8, "gap_slope_with_log_volume_eV": -3.6, "least_direct_gap_slope_with_log_volume_eV": -3.6, "hydrostatic_bulk_modulus_GPa": 80.2}, "structure": {"cell": {"a": 9.283}, "sites": [["K", "8e", 0.1878, 0.1878, 0.1878], ["Al", "6c", 0.25, 0.5, 0], ["Si", "6d", 0.25, 0, 0.5], ["O", "24i", 0.0207, 0.3557, 0.6536], ["Cl", "2a", 0, 0, 0]], "relaxed_in": "r²SCAN", "starting_structure": "a calculated one from the Materials Project"}, "ground_state": {"method": "r²SCAN", "program": "dft", "energy_above_hull_meV_per_atom": 3, "band_gap_eV": 5.2, "magnetic_order": "none"}, "notes_on_the_results": {"notes": ["With 2% less and more volume (steps of 0.02 in ln V), and the shape and atoms relaxed, the pressure changes by +1.63 and −1.58 GPa, which is a bulk modulus of 80.2 GPa.", "The r²SCAN gap changes by +74 meV when squeezed and by −70 meV when stretched, so dE/d ln V is −3.60 eV and dE/dP is 44.8 meV per GPa.", "The gap stays direct, so the least direct gap has nearly the same slope."]}, "run_times": {"this_property": ["r²SCAN relaxation in a fixed cell, 3 runs (46 atoms, 54 k-points, 4 steps): 46 to 47 s each on 16 vCPUs (AMD EPYC), summing to 2.3 min.", "r²SCAN single point with band energies, 6 runs (46 atoms, 3×3×3 k-mesh): from 12 s (bands at 6 k-points) to 30 s (bands at 20 k-points) on 16 vCPUs (AMD EPYC), summing to 1.9 min.", "Together these used 68 vCPU-minutes."]}}